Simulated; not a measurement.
{"title": "A matched pair for the selective deposition of HfO₂: Hf(NMe₂)₄, with aniline as the inhibitor, on W(110) and on InGaZnO₄", "precursor": "Hf(NMe₂)₄ [tetrakis(dimethylamido)hafnium]", "inhibitor": "aniline", "co-reactant": "H₂O [water]", "series": ["Selective deposition: Hf(NMe₂)₄ [tetrakis(dimethylamido)hafnium], after aniline, on two surfaces. The first is bare W(110), and the second is each member in turn"], "method": "Plane-wave PAW DFT, on periodic slabs. Learned potentials quenched any glass and proposed the poses and paths, and r²SCAN+rVV10 refined the lowest, so it gives the structures, bond lengths and charges. The other functionals' energies are single points on those structures, with hybrids only where the slab has a gap. A lower pose or path may exist, and only a few sorts of first reaction were searched. On a layer those were up to three sorts at what is left of the surface, and one attack on the inhibitor.", "known_errors": "Such calculations failed our test of whether they predict a measured selectivity. A kinetic rule, which we fixed beforehand, turned their energies into a call of growth on one surface, on the other, or with no selectivity. It was right for 22 of 50 published cases (44%), where always saying “no selectivity” is right for 25. Of the 25 selective cases it got 6 and had 3 backwards, and it called 9 of the other 25 selective. Where all the functionals agreed it was right for 19 of 38. On 24 further cases it got 11, as does that same guess. This tests the slabs, the energies and that rule together, and says nothing of any one energy's accuracy. The simpler comparisons of rates that are given here weren't tested themselves, and neither they nor the methods' agreement should be read as a forecast of whether or where a film grows. Each surface is one small, ideal patch, which is taken to stay as it is. A rate is that of the most reactive site that was found, however scarce, so a face with few such sites can seem as reactive as one with many. Steps, grain boundaries, dirt, later reactions, the precursor's decomposition in the gas and the growth of nuclei are left out, so a ratio of first steps' rates isn't a film's selectivity. This method's transition states missed our check against measurements: r²SCAN+rVV10 put 18 of 19, mostly of small molecules on silicon and metals, lower against the gas than experiments do, and was off by 0.38 eV on average (76% of their mean size, or 3.7 decades in a rate at 250 °C), and rev-vdW-DF2 by 0.30 eV (59%). A second check judged r²SCAN+rVV10's mean errors by pass marks that we fixed beforehand. Its measurements are mostly of small molecules, and its desorptions mostly of weakly bound ones, near 200 K. The 55 free-energy barriers to desorption from metals were 22% off, mostly too high, which passes, but is no better than guessing one value for all (rev-vdW-DF2 was 30% off, mostly too low, and misses). Without Au and Ag r²SCAN+rVV10's error is 32%, which would miss. The 31 on bare oxides and graphite were 18% off, which passes (rev-vdW-DF2 was 29% off, and misses). The 20 prefactors of desorption were 1.5 decades off, mostly too high, which only just passes, but is no better than guessing one value for all. The 16 free-energy barriers to a first reaction on metals were 26% off, mostly too low, which misses (rev-vdW-DF2 was 26% off, mostly too low, and misses). The 14 free-energy barriers to a layer's decomposition on metals were 51% off, mostly too high, which misses, and is no better than guessing one value for all (rev-vdW-DF2 was 50% off, and misses). The worst was four times too high, in a perfect layer that left its fragments no free site, and 3 more layers gave no value. The 10 chances that a precursor reacts at a collision were 4.2 decades off, too high in 8, which misses, and is no better than guessing one value for all (rev-vdW-DF2 was 4.0 decades off, too high in 8, and misses). About half of those references are our estimates from the dose that saturates a face, whereas the calculation is for its best site. The 12 chances that H₂ or CH₄ reacts at a collision with a metal were 1.6 decades off, too high in 12, which passes (rev-vdW-DF2 was 1.0 decades off, too high in 10, and passes). The 43 full layers' densities were 27% off, which misses. On metals the outcome was right for 42 of 43 molecules that react on heating, and 18 of 27 that leave whole, which misses. Another 5 of its slowest cases hadn't ended. No rate was checked for a precursor of Mo, Ru or Hf, on a native oxide, or for any precursor on a layer. The InGaZnO₄ slab isn't in its lowest form. The values here count from the slab as it was prepared, unless they say otherwise.", "definitions": "Energies are electronic ones, in eV, with no zero-point term. A binding energy, a top and a reaction energy count from the surface and the molecule apart, and are negative where they lie lower. A reaction's top is its highest saddle, or what stands in for one, and its products may lie higher still. Its barrier is that top above the whole molecule's bound state, as it's given. No barrier was searched between that state and the gas or a path's start, so the desorption barrier is taken as the binding's size. A reaction's values are those of the site where its path was followed, and its product may lie lower at another. A table of the fastest reaction's rates takes each method's own fastest at each temperature. But on a layer each reaction's way in from the gas was followed too, and gives the top where it's the harder step. A layer's loss counts from the intact layer, with any co-reactant apart. It's that of one of the better-held molecules, so a weaker one may go sooner, and the last ones later. A method that has no value for it is given r²SCAN+rVV10's in the fates. Those and the uptakes are a freshly dosed layer's, before any co-reactant. A star marks what is bound to the surface, and ·H a molecule or ligand that has taken up a hydrogen.", "rates": {"about": "Rates are by transition-state theory, from each named method's energies on r²SCAN+rVV10's structures, with a value for each temperature. The spread is the range of the methods' logarithms. rev-vdW-DF2 and optB88-vdW are close kin, so their agreement shows little. Gases are ideal, with their translation, rigid rotation, symmetry number and spin. Calculated vibrations are r²SCAN+rVV10's harmonic ones, of the whole molecule and of the surface's light atoms that it engages. A small imaginary one counts as real, and any under 50 cm⁻¹ is raised to that. Estimated vibrations come from a rule of ours, which turns a gas's rigid motions into soft vibrations and is fitted to calculated ones, so their prefactors are only typical ones. On 919 calculated states, most of them outside that fit, it misses the free energy's thermal part by 12% on average (about 13-fold in a rate at 280 °C), and by far more with bulky ligands, so it's shifted to match a like calculated state where there is one. For a bulky precursor that is bonded or reacting on an insulator's layer, that shift instead comes from fits of ours to how tightly its structure is held, made on about 4,000 calculated states. With each face left out in turn, they miss those states' thermal part by 5% on average (about threefold in a rate at 250 °C). They're less sure in the most crowded states, and at a top that is no saddle. On a conductor's layer the same fits are used, and are less sure, since they were made on insulators. They're corrected there by half of their mean miss on the clean face, for that precursor or else for others. Every site is taken to cover 0.2 nm², to match the calculated one, to ignore its neighbours and to trap each molecule that strikes it while it's empty. Desorption follows from that by detailed balance. “At once” marks a constant over kT/h, about 10¹³ s⁻¹, where this theory fails and no spread is given. A reaction's rate is how fast an unreacted site is converted for good, if that were its only reaction. A product can fall back until its by-product leaves, or until a further step uses it up, which is assumed to take a second. Only the time that a site spends unreacted is counted, so a rate can exceed that step's. A layer's group that leaves as a molecule counts as lost only once it's in the gas. An H atom that splits off an arriving molecule on a metal is assumed not to return. The rate includes the wait for a molecule, so it can't exceed the collisions, and methods that all reach that limit may still differ on the barrier. Tunnelling, other conformers and a weakly bound molecule's free gliding are left out, so the spread isn't the whole error. These are single steps on an ideal face, and not rates of growth.", "celsius": [150, 250, 350], "pressures_Pa": {"precursor": 10, "inhibitor": 100, "co-reactant": 100}}, "surfaces": {"W(110)": {"is": "bare W(110)", "work_function_eV": {"r²SCAN+rVV10": 4.99}}, "InGaZnO₄": {"is": "amorphous InGaZnO₄ with 6.9 OH per nm²", "note": "This is one patch of 1.2 nm² of one glass, whose sites differ from each other and from other patches'.", "slab's_band_edges_from_the_vacuum_eV": {"r²SCAN+rVV10": {"highest_filled": -5.87, "lowest_empty": -3.96}, "HSE06-D3(BJ)": {"highest_filled": -6.7, "lowest_empty": -3.64}}}}, "precursor_on_the_clean_surfaces": {"W(110)": {"whole_molecule": {"held_by": "3 bonds between its Hf and the face's W and 3 bonds between its N and the face's W", "shortest_distances_Å": {"its Hf to the face's W": 2.97, "its N to the face's W": 2.3}, "its_most_stretched_bond": "Hf–N, by 7%", "bader_charge_of_the_bound_molecule_e": -0.37, "binding_energy_eV": {"r²SCAN+rVV10": -4.02, "rev-vdW-DF2": -3.41, "optB88-vdW": -3.36, "spread": "0.66 eV (16%)"}, "vibrations": "calculated", "desorption": {"log10_prefactor_per_second_at_250_C": 23.8, "log10_rate_constant_per_second": {"r²SCAN+rVV10": [-23.7, -14.6, -8.5], "rev-vdW-DF2": [-16.6, -8.8, -3.6], "optB88-vdW": [-15.9, -8.3, -3.2], "spread": [7.8, 6.3, 5.3]}}}, "fastest_reaction_by_r²SCAN+rVV10_at_250_C": {"equation": "Hf(NMe₂)₄ → C₈H₂₃HfN₄* + H*, by C–H scission", "sort": "scission of one of its C–H bonds", "lengths_at_its_top_Å": {"C–H, parting": 1.48}, "bader_charge_of_the_gas's_atoms_at_its_end_e": -1.24, "reaction_energy_eV": {"r²SCAN+rVV10": -4.89, "rev-vdW-DF2": -4.13, "optB88-vdW": -3.96, "spread": "0.93 eV (19%)"}, "vibrations": "calculated", "log10_prefactor_per_second_at_250_C": 13.2}, "other_reactions": [{"equation": "Hf(NMe₂)₄ → Hf(NMe₂)₃* + NMe₂*", "doubts": ["Some of these results are doubtful; see the notes after them."], "r²SCAN+rVV10": {"reaction_energy_eV": -4.24}, "notes_on_the_results": {"doubts": ["At 250 °C its product mostly falls back.", "One of its bonds parts where no saddle was located, so its saddle is that of another stage."]}}]}, "InGaZnO₄": {"cell": "1.16 nm², 105 atoms before the gas, 1×1 k-points and 540 eV", "doubts": ["Some of these results are doubtful; see the notes after them."], "whole_molecule": {"held_by": "1 bond between its Hf and the face's O, 1 bond between its N and the face's Ga and 1 hydrogen bond between its N and the face's H", "shortest_distances_Å": {"its Hf to the face's O": 2.17, "its N to the face's Ga": 2.0, "its N to the face's H": 1.59}, "its_most_stretched_bond": "Hf–N, by 10%", "bader_charge_of_the_bound_molecule_e": 0.21, "binding_energy_eV": {"r²SCAN+rVV10": -2.8, "rev-vdW-DF2": -2.37, "optB88-vdW": -2.82, "HSE06-D3(BJ)": -2.73, "ωB97M-V": -2.78, "spread": "0.45 eV (16%)"}, "vibrations": "calculated", "desorption": {"log10_prefactor_per_second_at_250_C": 23.0, "log10_rate_constant_per_second": {"r²SCAN+rVV10": [-9.2, -3.1, 1.1], "rev-vdW-DF2": [-4.2, 1.0, 4.5], "optB88-vdW": [-9.6, -3.3, 0.9], "HSE06-D3(BJ)": [-8.4, -2.4, 1.7], "ωB97M-V": [-9.1, -2.9, 1.2], "spread": [5.4, 4.3, 3.6]}}}, "fastest_reaction_by_r²SCAN+rVV10_at_250_C": {"equation": "O–H* + Hf(NMe₂)₄ → O–Hf(NMe₂)₃* + HNMe₂", "doubts": ["Its top is the highest structure on the lowest way through all that DFT's search calculated, and may be no true saddle.", "Some of these results are doubtful; see the notes after them."], "sort": "exchange of its NMe₂ with the face's O–H", "lengths_at_its_top_Å": {"O–H, parting": 1.1, "H–N, forming": 1.46, "Hf–O, forming": 2.17}, "desorption_barrier_of_the_by_product_eV": {"r²SCAN+rVV10": 0.28, "rev-vdW-DF2": 0.19, "optB88-vdW": 0.25, "HSE06-D3(BJ)": 0.23, "spread": "0.09 eV (32%)"}, "vibrations": "calculated", "log10_prefactor_per_second_at_250_C": 12.4, "notes_on_the_results": {"doubts": ["An approximate top stands in for its transition state, so its rate is rough."]}}, "other_reactions": [{"equation": "Hf(NMe₂)₄ → Hf(NMe₂)₃* + NMe₂*", "doubts": ["Some of these results are doubtful; see the notes after them."], "r²SCAN+rVV10": {"reaction_energy_eV": -1.89}, "notes_on_the_results": {"doubts": ["At 250 °C its product mostly falls back.", "Its saddle is very loose, or another motion's.", "On its path the molecule comes near its periodic image, so the values include that contact."]}}], "notes_on_the_results": {"doubts": ["The search for poses also met a reacted state (Hf(NMe₂)₄ → HfC₈H₂₄N₄(H)*, with what it took from the face in brackets) at about -3.7 eV in r²SCAN+rVV10, below the bound molecule and every product on the surface that is given. No path to it is given, so the molecule may be held more firmly than these values and rates suggest."]}}}, "inhibitor_on_the_clean_surfaces": {"W(110)": {"whole_molecule": {"held_by": "10 bonds between its C and the face's W and 1 bond between its N and the face's W", "shortest_distances_Å": {"its C to the face's W": 2.19, "its N to the face's W": 2.28}, "its_most_stretched_bond": "C–C, by 6%", "bader_charge_of_the_bound_molecule_e": -1.12, "binding_energy_eV": {"r²SCAN+rVV10": -3.68, "rev-vdW-DF2": -3.2, "optB88-vdW": -2.91, "spread": "0.77 eV (21%)"}, "vibrations": "calculated", "desorption": {"log10_prefactor_per_second_at_250_C": 19.5, "log10_rate_constant_per_second": {"r²SCAN+rVV10": [-24.6, -16.1, -10.4], "rev-vdW-DF2": [-18.8, -11.5, -6.5], "optB88-vdW": [-15.3, -8.7, -4.2], "spread": [9.3, 7.4, 6.2]}}}, "fastest_reaction_by_r²SCAN+rVV10_at_250_C": {"equation": "aniline → NHPh* + H*, by N–H scission", "doubts": ["Some of these results are doubtful; see the notes after them."], "sort": "scission of its N–H bond", "lengths_at_its_top_Å": {"N–H, parting": 1.38}, "bader_charge_of_the_gas's_atoms_at_its_end_e": -1.82, "reaction_energy_eV": {"r²SCAN+rVV10": -3.94, "rev-vdW-DF2": -3.4, "optB88-vdW": -3.14, "spread": "0.80 eV (20%)"}, "vibrations": "calculated", "log10_prefactor_per_second_at_250_C": 13.5, "notes_on_the_results": {"doubts": ["By r²SCAN+rVV10 at 250 °C its H could return within a second, so its rate holds only if that H is carried off.", "Its reaction energy is that of a lower form of the product, to which no way was calculated."]}}, "other_reactions": [{"equation": "aniline → C₆H₆N* + H*, by C–H scission", "r²SCAN+rVV10": {"reaction_energy_eV": -3.82}}]}, "InGaZnO₄": {"cell": "1.16 nm², 105 atoms before the gas, 1×1 k-points and 540 eV", "whole_molecule": {"held_by": "1 bond between its N and the face's Ga and 1 hydrogen bond between its H and the face's O", "shortest_distances_Å": {"its N to the face's Ga": 2.26, "its H to the face's O": 1.95}, "bader_charge_of_the_bound_molecule_e": 0.09, "binding_energy_eV": {"r²SCAN+rVV10": -1.28, "rev-vdW-DF2": -0.99, "optB88-vdW": -1.17, "HSE06-D3(BJ)": -1.2, "ωB97M-V": -1.28, "spread": "0.29 eV (23%)"}, "vibrations": "calculated", "desorption": {"log10_prefactor_per_second_at_250_C": 18.4, "log10_rate_constant_per_second": {"r²SCAN+rVV10": [4.7, 7.4, 9.1], "rev-vdW-DF2": [8.2, 10.2, 11.5], "optB88-vdW": [6.1, 8.5, 10.0], "HSE06-D3(BJ)": [5.6, 8.1, 9.7], "ωB97M-V": [4.7, 7.3, 9.1], "spread": [3.5, 2.9, 2.4]}}}, "fastest_reaction_by_r²SCAN+rVV10_at_250_C": {"equation": "OH* + aniline → NHPh* + H₂O", "doubts": ["Some of these results are doubtful; see the notes after them."], "sort": "condensation of its N–H with the face's O–H group", "lengths_at_its_top_Å": {"N–H, parting": 1.01, "H–O, forming": 2.07, "Ga–N, forming": 2.8}, "reaction_energy_with_the_by_product_in_the_gas_eV": {"r²SCAN+rVV10": 0.25, "rev-vdW-DF2": 0.36, "optB88-vdW": 0.27, "HSE06-D3(BJ)": 0.12, "spread": "0.24 eV (96%)"}, "desorption_barrier_of_the_by_product_eV": {"r²SCAN+rVV10": 1.1, "rev-vdW-DF2": 0.91, "optB88-vdW": 0.97, "HSE06-D3(BJ)": 0.93, "spread": "0.19 eV (17%)"}, "vibrations": "calculated", "log10_prefactor_per_second_at_250_C": 13.3, "notes_on_the_results": {"doubts": ["Its rate has the by-product leave before the product takes its settled form. If the two go together, the reaction may last more readily than its rate says, by up to 2.1 decades in r²SCAN+rVV10 at 250 °C."]}}, "other_reactions": [{"equation": "aniline → NHPh* + H*, by N–H scission", "r²SCAN+rVV10": {"reaction_energy_eV": -1.29}, "notes_on_the_results": {"doubts": ["At 250 °C its product mostly falls back."]}}]}}, "inhibitor_layers": {"W(110)": {"form": "a layer of C₆H₆N from aniline, held by N–W and C–W bonds (aniline → C₆H₆N* + ½ H₂)", "molecules_in_the_cell": 4, "molecules_per_nm2": 2.7, "height_Å": 3.5, "bonds_to_the_face": {"N–W": {"for_each_molecule": 2.0, "mean_Å": 2.21}, "C–W": {"for_each_molecule": 6.0, "mean_Å": 2.4}}, "share_of_the_face_hidden_from_above": 0.9, "widest_opening_from_above_Å": 1.9, "widest_opening_with_one_missing_Å": 4.2, "energy_of_adding_the_first_eV": {"r²SCAN+rVV10": -3.16, "rev-vdW-DF2": -2.84, "optB88-vdW": -2.62, "spread": "0.54 eV (17%)"}, "loss_by_H₂O": {"equation": "C₆H₆N* + H₂O → aniline + OH*", "doubts": ["Some of these results are doubtful; see the notes after them."], "note": "In r²SCAN+rVV10 its top is crossed far faster than this, and the rate is set by the escape of what leaves.", "vibrations": "calculated", "notes_on_the_results": {"doubts": ["The layer is crowded, in that its weakest molecule gains 1.6 eV less than a lone one in r²SCAN+rVV10. Any one molecule's loss can relieve that, so a fast loss may only thin the layer."]}}}, "InGaZnO₄": {"form": "a layer of C₆H₆N from aniline, held by N–Ga bonds, in place of some of the face's OH (aniline + OH* → C₆H₆N* + H₂O)", "doubts": ["Some of these results are doubtful; see the notes after them."], "molecules_in_the_cell": 5, "molecules_per_nm2": 4.3, "height_Å": 4.6, "bonds_to_the_face": {"N–Ga": {"for_each_molecule": 0.6, "mean_Å": 1.88}, "N–Zn": {"for_each_molecule": 0.4, "mean_Å": 1.96}, "N–In": {"for_each_molecule": 0.4, "mean_Å": 2.22}}, "hydrogen_bonds": {"the face's O–H to its N": {"for_each_molecule": 0.2, "mean_Å": 2.11}}, "share_of_the_face_hidden_from_above": 0.92, "widest_opening_from_above_Å": 2.0, "widest_opening_with_one_missing_Å": 2.6, "face's_protons_left_in_the_cell": {"O–H": 3}, "energy_of_adding_the_first_eV": {"r²SCAN+rVV10": -0.31, "rev-vdW-DF2": -0.26, "optB88-vdW": -0.41, "HSE06-D3(BJ)": -0.46, "spread": "0.20 eV (65%)"}, "loss_by_heat": {"equation": "C₆H₆N* + H* → aniline", "doubts": ["Some of these results are doubtful; see the notes after them."], "reaction_energy_with_the_by_product_in_the_gas_eV": {"r²SCAN+rVV10": 1.36, "rev-vdW-DF2": 1.39, "optB88-vdW": 1.62, "HSE06-D3(BJ)": 1.48, "spread": "0.26 eV (19%)"}, "vibrations": "calculated", "log10_rate_per_molecule_per_second": {"r²SCAN+rVV10": [-3.4, -0.2, 2.0], "rev-vdW-DF2": [-2.7, 0.4, 2.5], "optB88-vdW": [-3.5, -0.3, 1.9], "HSE06-D3(BJ)": [-4.5, -1.1, 1.3], "spread": [1.8, 1.5, 1.2]}, "notes_on_the_results": {"doubts": ["The layer is crowded, in that its weakest molecule gains 0.5 eV less than a lone one in r²SCAN+rVV10. Any one molecule's loss can relieve that, so a fast loss may only thin the layer."]}}, "notes_on_the_results": {"doubts": ["Its first molecule's energy is -0.31 eV in r²SCAN+rVV10, where the separate calculation of its reactions on the clean face gave +0.25, at another site or in another pose or cell."]}}}, "precursor_on_a_full_layer": {"W(110)": {"cell": "1.48 nm², with 136 atoms in the slab and its layer, 2×2 k-points and a cutoff of 510 eV", "whole_molecule": {"held_by": "no bond or hydrogen bond, going by distances", "shortest_distances_Å": {"its H to an inhibitor's H": 2.1}, "height_of_its_Hf_above_the_undisturbed_layer's_highest_heavy_atom_Å": 1.7, "bader_charge_of_the_bound_molecule_e": -0.01, "binding_energy_eV": {"r²SCAN+rVV10": -0.97, "rev-vdW-DF2": -0.82, "optB88-vdW": -1.12, "spread": "0.30 eV (31%)"}, "vibrations": "estimated", "desorption": {"log10_prefactor_per_second_at_250_C": 19.1, "log10_rate_constant_per_second": {"r²SCAN+rVV10": [8.8, 10.8, 12.1], "rev-vdW-DF2": [10.6, 12.3, "at once"], "optB88-vdW": [7.1, 9.4, 11.0], "spread": [3.5, 2.9, null]}}}, "fastest_reaction_by_r²SCAN+rVV10_at_250_C": {"equation": "Hf(NMe₂)₄ → C₈H₂₃HfN₄* + H*, by C–H scission", "doubts": ["Some of these results are doubtful; see the notes after them."], "sort": "scission of one of its C–H bonds", "lengths_at_its_top_Å": {"C–H, parting": 1.63}, "reaction_energy_eV": {"r²SCAN+rVV10": -0.86, "rev-vdW-DF2": -0.47, "optB88-vdW": -0.64, "spread": "0.39 eV (45%)"}, "vibrations": "estimated", "log10_prefactor_per_second_at_250_C": 11.6, "notes_on_the_results": {"doubts": ["By r²SCAN+rVV10 at 250 °C its H could return within a second, so its rate holds only if that H is carried off.", "Its saddle wasn't followed down to the reactants and the products.", "The search moved inhibitors by up to 1.9 Å across the face, and the energies include that. No barrier to those moves was calculated, so the layer may block more than this shows."]}}, "other_reactions": [{"equation": "Hf(NMe₂)₄ → Hf(NMe₂)₃* + NMe₂*", "doubts": ["Some of these results are doubtful; see the notes after them."], "r²SCAN+rVV10": {"reaction_energy_eV": -0.54}, "notes_on_the_results": {"doubts": ["At 250 °C its product mostly falls back.", "The search moved inhibitors by up to 2.3 Å across the face, and the energies include that. No barrier to those moves was calculated, so the layer may block more than this shows."]}}, {"equation": "[C₆H₅N]H* + Hf(NMe₂)₄ → [C₆H₅N]Hf(NMe₂)₃* + HNMe₂, where the inhibitor's group is in square brackets", "r²SCAN+rVV10": {"reaction_energy_with_the_by_product_in_the_gas_eV": -0.62}}]}, "InGaZnO₄": {"note": "These take the layer as given, though r²SCAN+rVV10 doesn't show it to stay at 350 °C.", "cell": "1.16 nm², with 160 atoms in the slab and its layer, 1×1 k-points and a cutoff of 540 eV", "not_searched": ["The clean face's reaction Hf(NMe₂)₄ → Hf(NMe₂)₃* + NMe₂* wasn't searched here."], "whole_molecule": {"held_by": "no bond or hydrogen bond, going by distances", "shortest_distances_Å": {"its N to an inhibitor's H": 2.48}, "height_of_its_Hf_above_the_undisturbed_layer's_highest_heavy_atom_Å": 2.1, "bader_charge_of_the_bound_molecule_e": 0.0, "binding_energy_eV": {"r²SCAN+rVV10": -0.85, "rev-vdW-DF2": -0.7, "optB88-vdW": -1.07, "HSE06-D3(BJ)": -0.86, "spread": "0.37 eV (44%)"}, "vibrations": "estimated", "desorption": {"log10_prefactor_per_second_at_250_C": 19.1, "log10_rate_constant_per_second": {"r²SCAN+rVV10": [10.3, 12.0, "at once"], "rev-vdW-DF2": [12.1, "at once", "at once"], "optB88-vdW": [7.7, 9.9, 11.4], "HSE06-D3(BJ)": [10.2, 11.9, 13.0], "spread": [4.4, null, null]}}}, "other_reactions": [{"equation": "O–H* + Hf(NMe₂)₄ → O–Hf(NMe₂)₃* + HNMe₂", "doubts": ["Its way in between the inhibitors wasn't followed all the way from the gas, and may have a higher point.", "Some of these results are doubtful; see the notes after them."], "notes_on_the_results": {"doubts": ["Other bonds changed too, or an inhibitor was pushed up, and the energies include that."]}}]}}, "precursor_on_a_layer_with_one_molecule_missing": {"W(110)": {"cell": "1.48 nm², with 123 atoms in the slab and its layer, 2×2 k-points and a cutoff of 510 eV", "whole_molecule": {"held_by": "hydrogen bonding of its N to an inhibitor's H", "shortest_distances_Å": {"its N to an inhibitor's H": 2.35}, "height_of_its_Hf_above_the_undisturbed_layer's_highest_heavy_atom_Å": 2.6, "bader_charge_of_the_bound_molecule_e": -0.05, "binding_energy_eV": {"r²SCAN+rVV10": -1.08, "rev-vdW-DF2": -0.88, "optB88-vdW": -1.17, "spread": "0.29 eV (27%)"}, "vibrations": "estimated", "desorption": {"log10_prefactor_per_second_at_250_C": 19.1, "log10_rate_constant_per_second": {"r²SCAN+rVV10": [7.6, 9.8, 11.3], "rev-vdW-DF2": [10.0, 11.7, 12.9], "optB88-vdW": [6.4, 8.9, 10.5], "spread": [3.6, 2.8, 2.4]}}}, "fastest_reaction_by_r²SCAN+rVV10_at_250_C": {"equation": "[C₆H₅N]H* + Hf(NMe₂)₄ → [C₆H₅N]Hf(NMe₂)₃* + HNMe₂, where the inhibitor's group is in square brackets", "sort": "an attack at the inhibitor's own N–H", "lengths_at_its_top_Å": {"N–H, parting": 1.43, "H–N, forming": 1.23, "Hf–N, forming": 3.92}, "reaction_energy_with_the_by_product_in_the_gas_eV": {"r²SCAN+rVV10": -1.25, "rev-vdW-DF2": -0.98, "optB88-vdW": -1.15, "spread": "0.27 eV (22%)"}, "desorption_barrier_of_the_by_product_eV": "The products lie under 0.1 eV higher apart than where the path ended, which may be a strained state.", "vibrations": "estimated", "log10_prefactor_per_second_at_250_C": 11.6}, "other_reactions": [{"equation": "Hf(NMe₂)₄ → C₈H₂₃HfN₄* + H*, by C–H scission", "r²SCAN+rVV10": {"reaction_energy_eV": -1.73}}]}, "InGaZnO₄": {"note": "These take the layer as given, though r²SCAN+rVV10 doesn't show it to stay at 350 °C.", "cell": "1.16 nm², with 149 atoms in the slab and its layer, 1×1 k-points and a cutoff of 540 eV", "not_searched": ["The clean face's reaction Hf(NMe₂)₄ → Hf(NMe₂)₃* + NMe₂* wasn't searched here."], "whole_molecule": {"held_by": "no bond or hydrogen bond, going by distances", "shortest_distances_Å": {"its Hf to an inhibitor's H": 3.13}, "height_of_its_Hf_above_the_undisturbed_layer's_highest_heavy_atom_Å": 1.8, "bader_charge_of_the_bound_molecule_e": 0.02, "binding_energy_eV": {"r²SCAN+rVV10": -0.91, "rev-vdW-DF2": -0.81, "optB88-vdW": -1.17, "HSE06-D3(BJ)": -0.97, "spread": "0.36 eV (40%)"}, "vibrations": "estimated", "desorption": {"log10_prefactor_per_second_at_250_C": 19.1, "log10_rate_constant_per_second": {"r²SCAN+rVV10": [9.5, 11.4, 12.6], "rev-vdW-DF2": [10.8, 12.4, "at once"], "optB88-vdW": [6.5, 8.9, 10.5], "HSE06-D3(BJ)": [8.8, 10.8, 12.1], "spread": [4.3, 3.5, null]}}}, "fastest_reaction_by_r²SCAN+rVV10_at_250_C": {"equation": "O–H* + Hf(NMe₂)₄ → O–Hf(NMe₂)₃* + HNMe₂", "doubts": ["Some of these results are doubtful; see the notes after them."], "sort": "exchange of its NMe₂ with the face's O–H", "lengths_at_its_top_Å": {"O–H, parting": 1.16, "H–N, forming": 1.39, "Hf–O, forming": 2.31}, "reaction_energy_with_the_by_product_in_the_gas_eV": {"r²SCAN+rVV10": -0.71, "rev-vdW-DF2": -0.58, "optB88-vdW": -0.97, "HSE06-D3(BJ)": -0.76, "spread": "0.39 eV (55%)"}, "desorption_barrier_of_the_by_product_eV": "The products lie under 0.1 eV higher apart than where the path ended, which may be a strained state.", "vibrations": "calculated and estimated", "log10_prefactor_per_second_at_250_C": 8.9, "notes_on_the_results": {"doubts": ["Other bonds changed too, or an inhibitor was pushed up, and the energies include that."]}}, "other_reactions": [{"equation": "[C₆H₆N]* + Hf(NMe₂)₄ → NMe₂* + [C₆H₆N]Hf(NMe₂)₃, where the inhibitor's group is in square brackets", "doubts": ["Some of these results are doubtful; see the notes after them."], "r²SCAN+rVV10": {"reaction_energy_with_the_by_product_in_the_gas_eV": 0.39}, "notes_on_the_results": {"doubts": ["The surface without what leaves was built afresh from the undisturbed layer, which gave a lower form than the search's own. No path to that form was searched.", "Other bonds changed too, or an inhibitor was pushed up, and the energies include that."]}}]}}, "comparison": {"about": "These are calculated steps on ideal slabs, and no forecast of whether or where a film grows, even where the methods agree. A rule that we built on such steps called 22 of 50 published cases of selective deposition rightly (44%), where always saying “no selectivity” gets 25. What follows comes from the same states as the rates above. The precursor's uptake is how often an empty site gains it for at least a second. Where the bound molecule stays that long, every collision is assumed to count, less any that a calculated saddle before that state turns back. Otherwise it's the collisions times the chance of its likeliest reaction that leaves its central atom there. It has a range where a product can fall back or carry that atom off, or where the whole molecule, if it ignored its neighbours, would fill most sites but leaves within a second, as the further step that uses that state up takes a second or no time. Where r²SCAN+rVV10 has a by-product leave within that second, its calculated exit is the further step, and gives no range. By our own criterion the inhibitor stays where a lone molecule takes the layer's form within 100 s at 100 Pa, and then can't return to the gas within a second. A form that loses an H to a metal, or an acidic one to a bare metallic nitride's N or a metal's adsorbed O (whose hop to the metal is assumed), stays instead unless it's over 0.2 eV uphill in free energy, with that H adsorbed or gone as H₂ at 0.1 Pa, and always where we lack the H's energy. The layer is then taken to be complete, unless heat removes one of its molecules, or takes one over the top of a scission on a metal (other than a β hydrogen's), within a second, which may only thin it, and the precursor then has no rate. Nor has it where a form that wouldn't last crosses such a top, or loses one of two fragments other than H, sooner than it returns to the gas. Otherwise, where no form stays the surface is taken to be clean, though a few molecules may still break there, and where only another form does, whose layer wasn't calculated, the precursor has no rate. A layer is full by our own cut-off on what a further molecule gains, and a missing molecule's site is as it was before the inhibitor came. Further bonds, cross-links and reactions of a molecule's leftover ligands are left out, and only a few sorts of loss were searched. A form that has given off a by-product is assumed not to return, though on a hydroxylated oxide it might, by taking a neighbouring OH's proton.", "the_inhibitor's_fate": {"W(110)": {"note": "These leave out its decomposition, which has no calculated rate.", "r²SCAN+rVV10": ["stays unless it decomposes", "stays unless it decomposes", "stays unless it decomposes"], "rev-vdW-DF2": ["stays unless it decomposes", "stays unless it decomposes", "stays unless it decomposes"], "optB88-vdW": ["stays unless it decomposes", "stays unless it decomposes", "stays unless it decomposes"]}, "InGaZnO₄": {"r²SCAN+rVV10": ["stays", "stays", "thins or decomposes"], "rev-vdW-DF2": ["stays", "thins or decomposes", "thins or decomposes"], "optB88-vdW": ["stays", "stays", "thins or decomposes"], "HSE06-D3(BJ)": ["stays", "stays", "thins or decomposes"]}}, "log10_of_the_precursor's_uptake_on_W(110)_over_that_on_InGaZnO₄": {"without the inhibitor": {"r²SCAN+rVV10": [0.0, 0.0, 0.0], "rev-vdW-DF2": [0.0, 0.0, 0.0], "optB88-vdW": [0.0, 0.0, 0.0], "spread": [0.0, 0.0, 0.0]}}, "at_250_C": {"the inhibitor": "By r²SCAN+rVV10, on W(110) the inhibitor stays unless it decomposes, and on InGaZnO₄ it stays. On W(110) no rate is given for the layer's loss by heat. On InGaZnO₄ heat removes a better-held molecule of the layer in about 10^0 s (C₆H₆N* + H* → aniline, +1.4 eV), which may only thin it, as it's crowded. What that leaves can differ from the calculated gap. On InGaZnO₄ no rate is given for the layer's loss by H₂O. By rev-vdW-DF2, on InGaZnO₄ it thins or decomposes.", "without the inhibitor": "By r²SCAN+rVV10, on W(110) the precursor binds by 4.0 eV and stays, and is assumed to be taken up at every collision, which is an upper limit, as any barrier on its way in is left out. On InGaZnO₄ the precursor binds by 2.8 eV and stays, and is assumed to be taken up at every collision, which is an upper limit, as any barrier on its way in is left out. Its calculated uptake is within tenfold on the two by all 3 methods. It's over 1 s⁻¹ on both by all 3 methods."}}, "run_times": {"about": "Measured hours of all the calculations that this pair draws on, most of which other records share. A card is a GPU.", "programs": ["dft", "dft", "PET-MAD-S 1.6.0", "simple-dftd3 1.7"], "r²SCAN+rVV10": {"core_hours": 1558.72}, "rev-vdW-DF2": {"core_hours": 168.33}, "optB88-vdW": {"core_hours": 205.92}, "HSE06-D3(BJ)": {"core_hours": 136.79, "card_hours": 0.01}, "ωB97M-V": {"core_hours": 79.15, "card_hours": 0.01}, "searches, and other runs": {"core_hours": 640.1, "card_hours": 0.47}}}